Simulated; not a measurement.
{"formula": "HoFeSi", "space_group": "P4/nmm", "property": "plasma frequency and Fermi velocity", "method": {"name": "r²SCAN", "program": "Our DFT code and BoltzTraP2 26.3.1", "known_error": "In our tests on 28 metals, its plasma frequencies missed the measured ones by 13% in the median and were mostly too high, most of all in the magnets Fe and FeSn, at 1.7 and 2.6 times the measured."}, "notes": ["BoltzTraP2 interpolated the bands from 450 irreducible k-points. The sums over the Fermi surface are at 300 K, without spin–orbit coupling. The plasma frequency is Drude's, unscreened. All electrons are taken to have one mean free path λ, which isn't calculated. Correlations that make electrons heavier are left out.", "These are the figures of the magnetic order that is given, and can change much with that order.", "The remaining notes are on the crystal's structure and ground state.", "Ho is calculated as trivalent, with its 4f electrons held in the core, so their moment and levels are left out. Its PAW file is pslibrary's, regenerated with an added f projector that was set by agreement with VASP.", "r²SCAN puts the magnetic metals Cr, Fe and Co too low in energy beside many of their compounds, so one that has been made can seem unstable, most of all where that element is among its competing phases.", "r²SCAN can give a metal moments that are too large, or that the real one lacks, and can choose the wrong order."], "caution": "The crystal's structure or ground state is in some doubt; see the notes after the results.", "values": {"plasma_frequency_eV": 2.77, "rms_fermi_velocity_1e5_m_per_s": 4.06, "resistivity_times_mean_free_path_1e-16_ohm_m2": 27.4, "lowest_plasma_frequency_eV": 1.77, "highest_plasma_frequency_eV": 3.15, "resistivity_times_mean_free_path_along_best_axis_1e-16_ohm_m2": 21.5, "resistivity_times_mean_free_path_along_worst_axis_1e-16_ohm_m2": 60.8, "spin_polarisation_of_current_percent": 50}, "structure": {"origin_choice": 2, "cell": {"a": 3.913, "c": 7.06}, "sites": [["Ho", "2c", 0.25, 0.25, 0.334], ["Fe", "2a", 0.75, 0.25, 0], ["Si", "2c", 0.25, 0.25, 0.7822]], "relaxed_in": "r²SCAN", "starting_structure": "a calculated one from the Materials Project"}, "ground_state": {"method": "r²SCAN", "program": "our DFT code", "energy_above_hull_meV_per_atom": 43, "magnetic_order_without_4f_moments": "ferromagnetic"}, "notes_on_the_results": {"notes": ["The plasma frequency is 3.15 eV in the ab plane and 1.77 along c, with a root mean square of 2.77.", "The resistivity times λ is 21.5 × 10⁻¹⁶ Ω m² in the ab plane and 60.8 along c, with a harmonic mean of 27.4.", "The mean plasma frequency is 2.40 eV for the majority spin and 1.38 eV for the minority spin, which add in squares. In these sums the two spins have 0.18 and 0.14 states per eV and atom, with root-mean-square velocities of 4.63 and 3.11 × 10⁵ m/s. With one relaxation time, the current's spin polarisation is 50%, in favour of the majority spin.", "The remaining notes are on the crystal's structure and ground state.", "Learned potentials relaxed some other structures of this formula and put them higher, and DFT didn't calculate them, so one may still be lower."]}, "run_times": {"this_property": ["Our DFT code, r²SCAN single point with band energies (6 atoms, 810 k-points, bands at 75 k-points, spin-polarised): 26 s on 4 vCPUs (AMD EPYC).", "Our DFT code, r²SCAN single point with band energies, 4 runs (6 atoms, 810 k-points, spin-polarised): from 15 s (bands at 192 k-points) to 17 s (bands at 320 k-points) on 16 vCPUs (AMD EPYC), summing to 64 s.", "BoltzTraP2, band interpolation and Boltzmann transport, 3 runs (6 atoms, 11 bands): from 6 s (192 irreducible k-points) to 7 s (75 irreducible k-points) on 4 vCPUs (AMD EPYC), summing to 19 s.", "Together these used 20 vCPU-minutes."]}}